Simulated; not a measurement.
{"formula": "Ni4Au2Si7", "space_group": "C2/m", "property": "Bader charges", "method": {"name": "r²SCAN, with Bader's analysis of the density", "program": "our DFT code", "known_error": "In our tests on over 100 crystals, our DFT code's and VASP's mean charges of an element differed by 0.01 e in the median, and by about 0.3 e at most, in perchlorates, where our DFT code's match a calculation with all the electrons."}, "notes": ["Sites are numbered by element in the order of the structure's list, and are given only where an element's atoms differ by 0.05 e or more.", "A Bader charge is not an oxidation state: in a salt it's usually smaller, and in an alloy it also counts how the atoms share the space.", "Our own script averages the atoms' charges, and gives any maximum of the density on a bond between two like atoms of a non-metal or metalloid to those atoms.", "Electrons between the atoms, as in an electride, count as an atom's unless the density has a maximum there.", "The values leave out spin–orbit coupling."], "structure": {"cell": {"a": 12.775, "b": 3.758, "c": 7.937, "beta": 109.98}, "sites": [["Ni", "4i", 0.1552, 0, 0.588], ["Ni", "4i", 0.4943, 0, 0.8318], ["Au", "4i", 0.3065, 0, 0.9067], ["Si", "2a", 0, 0, 0], ["Si", "4i", 0.0051, 0, 0.3352], ["Si", "4i", 0.3345, 0, 0.5755], ["Si", "4i", 0.3468, 0, 0.2421]], "relaxed_in": "r²SCAN", "starting_structure": "a calculated one from the Materials Project"}, "values": {"mean_charges_e": {"Ni": -0.81, "Au": -0.49, "Si": 0.6}, "charges_of_unlike_sites_e": {"Ni1": -0.94, "Ni2": -0.68, "Si1": 0.44, "Si2": 0.62, "Si3": 0.61, "Si4": 0.66}, "mean_basin_volumes_Å3": {"Ni": 12.7, "Au": 20.4, "Si": 12.5}}, "ground_state": {"method": "r²SCAN", "program": "our DFT code", "energy_above_hull_meV_per_atom": 0, "magnetic_order": "none"}, "run_times": {"this_property": ["Our DFT code, r²SCAN single point with Bader charges (13 atoms, 525 k-points): 14 s on 16 vCPUs (AMD EPYC)."]}}